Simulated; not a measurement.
{"material": "amorphous Co₅₆P₂₁Zr₁₂B₁₁", "nominal_atomic_percent": {"B": 11.0, "Co": 56.0, "P": 21.0, "Zr": 12.0}, "how_its_cells_were_made": "The learned potential PET-OMat-S 1.0 cooled 4 melts of about 100 atoms (starting temperature 3000 to 3600 K) at 82 to 98 K/ps, with its pressure corrected to DFT's, to 45% of their starting temperature, and then to 300 K in a few ps. VASP, in r²SCAN at one k-point, with collinear spin from a ferromagnetic start, then relaxed each glass's atoms and volume at 0 K. So fast a quench leaves more disorder than a real glass has, and the composition may really crystallise or unmix.", "cell": "Number 4 of 4. One cell's values scatter about the glass's.", "atoms_in_the_cell": {"B": 11, "Co": 56, "P": 21, "Zr": 12}, "structure": {"method": "A learned potential's quench, relaxed in r²SCAN by VASP.", "cubic_cell_side_angstrom": 10.553, "positions_angstrom": {"B": [[1.7, 3.72, 2.57], [3.29, 3.04, 6.87], [8.54, 7.35, 5.64], [8.52, 6.47, 8.59], [5.38, 4.46, 3.53], [2.33, 0.32, 1.65], [4.08, 5.4, 2.79], [3.91, 3.48, 8.44], [0.49, 2.03, 8.09], [0.27, 6.38, 4.02], [2.02, 0.97, 10.52]], "Co": [[8.61, 2.64, 5.21], [0.44, 0.56, 1.31], [2.28, 4.18, 9.46], [9.2, 5.71, 4.89], [5.11, 9.53, 4.27], [7.8, 9.73, 2.93], [4.61, 7.44, 7.25], [0.49, 7.47, 2.34], [5.97, 7.28, 9.29], [4.57, 5.08, 9.51], [0.41, 3.86, 4.2], [1.44, 2.77, 0.66], [8.26, 8.46, 9.23], [5.98, 6.07, 2.44], [2.37, 1.75, 8.63], [2.49, 6.59, 9.79], [9.62, 8.67, 6.96], [2.05, 5.6, 3.32], [9.24, 2.56, 7.64], [4.84, 1.9, 7.58], [3.67, 10.46, 10.35], [4.84, 9.82, 8.19], [10.45, 7.22, 9.19], [3.89, 1.61, 1.72], [1.82, 1.84, 3.14], [0.88, 10.52, 7.47], [1.13, 5.67, 5.77], [3.34, 5.16, 7.36], [8.13, 6.27, 10.41], [7.59, 4.68, 6.73], [0.11, 4.68, 1.77], [9.89, 8.17, 4.42], [2.64, 10.01, 5.38], [3.65, 9.37, 1.98], [1.76, 7.76, 4.57], [3.64, 3.5, 3.29], [3.98, 7.36, 3.24], [7.33, 7.37, 7.24], [6.11, 0.59, 5.89], [3.75, 1.72, 5.28], [6.82, 8.13, 0.84], [3.57, 5.93, 5.18], [7.63, 9.08, 5.42], [5.07, 3.89, 5.64], [0.02, 0.98, 9.58], [5.08, 3.99, 1.35], [9.67, 6.25, 7.1], [4.42, 7.15, 0.72], [5.79, 10.39, 1.55], [2.81, 4.76, 1.09], [7.14, 4.4, 4.18], [1.18, 9.94, 3.36], [1.26, 3.7, 7.34], [2.53, 3.81, 5.24], [5.88, 0.91, 9.63], [4.0, 2.57, 10.19]], "P": [[5.96, 8.3, 2.74], [2.47, 6.96, 1.64], [6.04, 1.98, 0.9], [7.99, 0.51, 4.74], [5.73, 5.61, 7.64], [6.78, 2.61, 6.5], [9.77, 2.38, 0.54], [6.15, 5.75, 0.31], [3.5, 0.37, 3.56], [9.07, 4.2, 3.34], [1.2, 5.79, 8.14], [10.12, 9.48, 8.96], [3.24, 0.36, 7.19], [3.78, 8.13, 5.31], [3.85, 8.27, 9.39], [9.89, 9.37, 2.31], [5.82, 9.04, 6.45], [9.89, 4.14, 6.27], [10.16, 6.44, 0.61], [0.54, 9.54, 5.52], [6.46, 9.44, 9.69]], "Zr": [[1.43, 8.97, 0.25], [8.47, 6.89, 2.66], [9.65, 1.63, 3.05], [6.18, 6.59, 5.03], [6.62, 3.39, 9.09], [2.03, 8.09, 7.35], [5.99, 1.92, 3.6], [7.92, 0.28, 7.72], [0.88, 1.74, 5.67], [8.31, 0.13, 0.48], [7.78, 3.91, 1.32], [9.97, 4.33, 9.43]]}}, "density": {"method": "The volume that VASP's r²SCAN gave after the learned potential's quench.", "known_error": "Against 31 measured amorphous metals it was 3% high on average, and its root-mean-square error in a change was 9%.", "g_per_cm3": 7.3}}